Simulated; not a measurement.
{"material": "I-43d Y₂C₃(110) on Fm-3m Co₂MnAl(110)", "family": "joints between two conductors", "design": {"substrate": "Co2MnAl", "film": "Y2C3", "fit": 1}, "method": "One abrupt interface between two stoichiometric slabs in vacuum, at 0 K, with the film strained to the substrate. Indices are on the axes of each space group's standard setting. Each crystal was relaxed beforehand in r²SCAN+rVV10 in VASP. The learned potential PET-MAD ranked its faces and endings, and with D3 chose the arrangement, and but for magnetic metals and some other magnets set the film's thinning and inner displacements and each slab's far face, which DFT holds as they are. r²SCAN+rVV10 in our DFT code (PAW, 480 eV, dipole correction) relaxed up to 6 Å on each side of the interface, and the same atoms of each slab alone, for up to three pairs of endings. The values are those of the pair with the highest work of separation less the cost of its two cuts, which is the potential's less what the bare slabs gain in DFT.", "check_against_measurements": {"summary": "The works were compared with published values for 30 pairs. The 6 pairs of solid elements, whose values rest on estimated surface energies, were 0.27 J/m² off (root mean square), but the 24 of a metal on a carbide, nitride or boride, mostly measured as liquid drops and then raised by 28% (the median by which the solid metals' calculated surface energies exceed their liquids' measured surface tensions), were 1.3 J/m² too high on average, and their differences hardly beat predicting none (1.15 against 1.26 J/m²). The work functions of 41 faces, nearly all of elements, were 0.31 eV off, and 0.11 eV too low on average. Works between other compounds, and the distance, are unchecked. About a fifth of the library was added after this comparison: most of its magnets, ordered alloys and semimetals, every crystal of over 24 atoms, and those with Pr, Nd or a noble gas.", "properties": {"work of separation": {"bar": "missed, with an error in a change of 1.18 J/m², against a bar of 0.45 and 1.44 for predicting no change", "least_change_taken_as_resolved": "1.45 J/m²"}, "contact potential": {"bar": "missed, with an error in a change of 0.41 eV, against a bar of 0.30 and 0.82 for predicting no change", "least_change_taken_as_resolved": "0.45 eV"}}}, "warnings": ["r²SCAN often makes a magnetic metal's moments too large, as it may Co₂MnAl's.", "Nothing tests how far the two crystals would react in time, or whether this interface could be grown. Other faces, endings or oxygen contents can give very different values."], "caution": "Some of these results are doubtful; see the notes after them.", "substrate": {"formula": "Co2MnAl", "space_group": "Fm-3m", "lattice_lengths_A": [5.646, 5.646, 5.646], "face": "(110)", "cells_in_the_ending": 1, "outer_planes_before_relaxing": "Co₂MnAl, Co₂MnAl at 2.0 Å", "on_the_relaxed_bare_face": "each element's outermost atom lies at a depth of 0.0 Å for Co, 0.1 Å for Mn and 0.1 Å for Al", "bare_work_function_eV": 4.82}, "film": {"formula": "Y2C3", "space_group": "I-43d", "lattice_lengths_A": [8.221, 8.221, 8.221], "face": "(110)", "cells_in_the_ending": 1, "outer_planes_before_relaxing": "Y₂C, Y at 0.6 Å, C₃ at 1.4 Å, C at 1.7 Å", "on_the_relaxed_bare_face": "each element's outermost atom lies at a depth of 0.0 Å for Y and 0.3 Å for C", "note": "The lattice lengths are the unstrained crystal's, and the bare levels the strained film's.", "bare_work_function_eV": 3.11}, "fit": "1 cell of Y₂C₃(110) on 2 of Co₂MnAl(110), with [1-11] along [1-1-2], in 45.1 Å² and 88 atoms; the film is strained by −2.9% and −2.9% in the plane and +3.0% along its normal", "values": {"work_of_separation_J_per_m2": 2.74, "shortest_distance_across_A": 2.03, "contact_potential_eV": -1.71}, "standard_errors": {}, "definitions": {"work_of_separation_J_per_m2": "The energy to part the interface into two relaxed slabs, with the film still strained.", "shortest_distance_across_A": "The shortest distance between an atom of the substrate and one of the film.", "contact_potential_eV": "The film's work function less the substrate's, on the bare faces that join."}, "search": ["the learned potential PET-MAD, with D3's dispersion, relaxed 30 placings of 3 pairs of endings, and has a work of separation of 2.93 J/m² for this one", "Co₂MnAl ends, before relaxing and in one cell of its face, in Co₂MnAl, Co₂MnAl at 2.0 Å", "Y₂C₃ ends, before relaxing and in one cell of its face, in Y₂C, Y at 0.6 Å, C₃ at 1.4 Å, C at 1.7 Å", "the potential has no spin, and was given Ni in place of Co and Cr in place of Mn", "in the search, magnetic Co₂MnAl kept its bulk's structure throughout"], "other_endings": ["in the same DFT with Y₂C₃ ending in YC, Y at 0.6 Å, C₃ at 1.4 Å, C at 1.7 Å (the cut goes through a plane of Y₂C₂, and leaves it partly filled, with YC), which ranks 0.50 J/m² behind: contact potential −2.10 eV and work of separation 2.41 J/m², with a bare work function of 2.72 eV for Y₂C₃ and C–Co nearest across (its joined cell's furthest atom, of Y, moved 0.67 Å; less sure, for a slab that may have changed form)", "in the same DFT with Y₂C₃ ending in C, Y at 0.3 Å, C₃ at 1.1 Å, C at 1.5 Å, which ranks 0.86 J/m² behind: contact potential −2.16 eV and work of separation 1.87 J/m², with a bare work function of 2.66 eV for Y₂C₃ and C–Co nearest across (its joined cell's furthest atom, of Y, moved 1.62 Å; less sure, for a rearranged joined cell, the start of a reaction or of mixing and a slab that may have changed form)"], "bonding": "shortest distance across 2.03 Å (C–Co, the film's atom first); contacts within 1.17 times their covalent radii and 0.7 Å of both atoms' shortest: C–Co 4.4 per nm² at 2.03–2.04 Å, C–Mn 2.2 per nm² at 2.17 Å, Y–Mn 2.2 per nm² at 2.66 Å, Y–Co 11.1 per nm² at 2.69–3.35 Å, Y–Al 4.4 per nm² at 3.12–3.22 Å", "magnetism": ["bulk Co₂MnAl is ferromagnetic, with 0.8 µB on Co and 2.9 µB on Mn and 4.1 µB for each formula unit, which came lowest from 10 collinear starts in VASP's r²SCAN before it was relaxed, by 54 meV for each magnetic atom; longer and non-collinear orders weren't tried, and the real crystal's may differ", "in our DFT code's spheres, which differ from VASP's, its magnetic atoms nearest the interface have 1.0 to 1.5 µB on Co and 2.9 to 3.0 µB on Mn, against 1.5 µB on Co and 3.4 µB on Mn at the bare face; inside the slab they have 0.8 to 0.9 µB on Co and 2.8 µB on Mn", "with spins started as in the bulk, the joined cell has 57.9 µB, and its parts 59.4"], "moments_of_the_structures_atoms_bohr_magnetons": [1.43, 1.43, 3.42, -0.11, 1.02, 1.02, 2.88, -0.11, 0.84, 0.85, 2.83, -0.1, 0.85, 0.87, 2.86, -0.1, 1.07, 1.09, 2.91, -0.1, 0.96, 1.26, 2.88, -0.08, 1.43, 1.43, 3.42, -0.11, 1.02, 1.02, 2.88, -0.11, 0.85, 0.86, 2.82, -0.1, 0.88, 0.87, 2.83, -0.1, 1.06, 1.04, 2.98, -0.09, 1.5, 1.4, 3.03, -0.08, 0.0, 0.0, 0.0, 0.0, 0.0, 0.0, 0.0, 0.0, 0.0, 0.0, 0.0, 0.0, 0.0, 0.0, -0.0, -0.0, 0.0, 0.0, -0.0, -0.0, -0.0, -0.0, 0.0, -0.0, -0.0, -0.0, 0.0, -0.0, -0.0, -0.0, 0.01, 0.03, 0.01, 0.0, -0.0, 0.0, -0.01, -0.04, -0.02, -0.02], "structure": {"cell_A": [[3.992, 5.646, 0.0], [-3.992, 5.646, 0.0], [0.0, 0.0, 38.4]], "symbols": "Co Co Mn Al Co Co Mn Al Co Co Mn Al Co Co Mn Al Co Co Mn Al Co Co Mn Al Co Co Mn Al Co Co Mn Al Co Co Mn Al Co Co Mn Al Co Co Mn Al Co Co Mn Al C Y C C C C Y C Y Y C Y C C C C Y C Y Y C Y C C C C Y C Y Y C Y C C C C Y C Y Y", "substrate_atoms": 48, "positions_from_the_learned_potential_A": [[0.0, 1.41, 7.29], [-0.0, 4.23, 7.29], [2.0, 2.82, 7.29], [-2.0, 5.65, 7.29], [2.0, 4.23, 9.29], [-2.0, 7.06, 9.29], [0.0, 0.0, 9.29], [0.0, 2.82, 9.29], [0.0, 1.41, 11.28], [-0.0, 4.23, 11.28], [2.0, 2.82, 11.28], [-2.0, 5.65, 11.28], [2.0, 4.23, 13.28], [-2.0, 7.06, 13.28], [0.0, 0.0, 13.28], [0.0, 2.82, 13.28], [0.0, 1.41, 15.27], [-0.0, 4.23, 15.27], [2.0, 2.82, 15.27], [-2.0, 5.65, 15.27], [2.0, 4.23, 17.27], [-2.0, 7.06, 17.27], [0.0, 0.0, 17.27], [0.0, 2.82, 17.27], [0.0, 7.06, 7.29], [0.0, 9.88, 7.29], [-2.0, 2.82, 7.29], [2.0, 5.65, 7.29], [-2.0, 4.23, 9.29], [2.0, 7.06, 9.29], [0.0, 5.65, 9.29], [-0.0, 8.47, 9.29], [0.0, 7.06, 11.28], [0.0, 9.88, 11.28], [-2.0, 2.82, 11.28], [2.0, 5.65, 11.28], [-2.0, 4.23, 13.28], [2.0, 7.06, 13.28], [0.0, 5.65, 13.28], [-0.0, 8.47, 13.28], [0.0, 7.06, 15.27], [0.0, 9.88, 15.27], [-2.0, 2.82, 15.27], [2.0, 5.65, 15.27], [-2.0, 4.23, 17.27], [2.0, 7.06, 17.27], [0.0, 5.65, 17.27], [-0.0, 8.47, 17.27], [-2.24, 3.31, 31.11], [0.04, 2.69, 30.95], [0.71, 9.46, 30.62], [-2.68, 6.5, 29.98], [-1.54, 7.07, 29.91], [0.87, 4.5, 29.76], [3.33, 5.27, 29.24], [0.97, 5.09, 28.59], [0.65, 7.59, 28.92], [-1.44, 4.79, 28.67], [-0.85, 2.14, 28.87], [1.4, 2.64, 27.89], [-1.01, 1.73, 27.61], [0.59, 9.62, 27.35], [-0.63, 9.94, 26.93], [-1.07, 6.63, 26.89], [1.42, 5.5, 26.27], [-1.03, 5.66, 26.0], [-1.41, 3.24, 25.67], [-3.41, 6.05, 25.62], [1.0, 3.03, 25.6], [-0.65, 8.28, 25.1], [1.01, 3.54, 24.36], [1.29, 6.61, 23.95], [2.57, 6.89, 24.21], [0.87, 9.87, 24.04], [-0.6, 5.43, 23.13], [-3.0, 5.32, 23.25], [0.62, 1.85, 22.42], [2.62, 4.75, 22.7], [-1.05, 8.08, 22.06], [1.31, 8.37, 22.31], [-0.86, 7.04, 21.18], [0.39, 4.17, 20.91], [-0.74, 3.6, 21.31], [3.48, 5.5, 20.44], [-1.95, 5.18, 19.83], [3.64, 5.63, 19.13], [-1.55, 8.93, 19.75], [1.22, 6.36, 19.75]], "relaxed_positions_A": [[0.0, 1.41, 7.29], [0.0, 4.23, 7.29], [2.0, 2.82, 7.29], [-2.0, 5.65, 7.29], [2.0, 4.23, 9.29], [-2.0, 7.06, 9.29], [0.0, 0.0, 9.29], [0.0, 2.82, 9.29], [0.0, 1.41, 11.28], [0.0, 4.23, 11.28], [2.0, 2.82, 11.28], [-2.0, 5.65, 11.28], [1.99, 4.23, 13.29], [-1.99, 7.06, 13.3], [0.0, -0.0, 13.28], [0.0, 2.81, 13.27], [-0.0, 1.4, 15.29], [0.01, 4.23, 15.23], [1.99, 2.83, 15.32], [-2.02, 5.64, 15.29], [2.0, 4.35, 17.35], [-2.01, 7.03, 17.41], [0.01, -0.0, 17.26], [0.04, 2.84, 17.2], [0.0, 7.06, 7.29], [0.0, 9.88, 7.29], [-2.0, 2.82, 7.29], [2.0, 5.65, 7.29], [-2.0, 4.23, 9.29], [2.0, 7.06, 9.29], [0.0, 5.65, 9.29], [0.0, 8.47, 9.29], [0.0, 7.06, 11.28], [0.0, 9.88, 11.28], [-2.0, 2.82, 11.28], [2.0, 5.65, 11.28], [-1.99, 4.23, 13.29], [1.99, 7.06, 13.28], [-0.0, 5.65, 13.26], [-0.0, 8.48, 13.27], [-0.01, 7.08, 15.26], [-0.01, 9.87, 15.31], [-2.0, 2.82, 15.31], [2.0, 5.67, 15.26], [-1.99, 4.18, 17.37], [2.03, 7.06, 17.48], [-0.05, 5.66, 17.08], [-0.01, 8.44, 17.32], [-2.96, 3.15, 30.98], [-0.67, 2.53, 30.82], [-0.01, 9.31, 30.5], [-3.4, 6.35, 29.86], [-2.25, 6.91, 29.78], [0.16, 4.34, 29.64], [2.62, 5.11, 29.11], [0.26, 4.94, 28.46], [-0.06, 7.44, 28.79], [-2.15, 4.63, 28.54], [-1.56, 1.98, 28.75], [0.69, 2.48, 27.77], [-1.72, 1.57, 27.48], [-0.12, 9.47, 27.23], [-1.34, 9.79, 26.8], [-1.78, 6.47, 26.77], [0.71, 5.34, 26.14], [-1.75, 5.5, 25.88], [-2.12, 3.08, 25.54], [-4.12, 5.9, 25.5], [0.28, 2.88, 25.47], [-1.35, 8.14, 24.97], [0.29, 3.49, 24.29], [0.62, 6.55, 23.91], [1.93, 6.83, 24.0], [0.19, 9.74, 23.88], [-1.32, 5.33, 23.11], [-3.71, 5.16, 23.04], [-0.1, 1.84, 22.48], [1.89, 4.7, 22.52], [-1.78, 7.9, 22.17], [0.6, 8.2, 22.15], [-1.54, 6.91, 21.24], [-0.18, 3.96, 21.02], [-1.42, 3.59, 21.22], [2.5, 5.59, 20.23], [-3.1, 5.16, 19.96], [2.52, 5.64, 18.85], [-2.14, 8.74, 19.73], [0.14, 6.02, 19.71]], "largest_force_eV_per_A": 0.038}, "notes_on_the_results": {"warnings": ["In the joined cell, through much of the slab of Y₂C₃, some distances between neighbours have changed by about 0.3 Å beyond any strain, so it may no longer have the structure that is named."]}, "run_times": ["structure search with the learned potential PET-MAD and D3 (88 atoms): 405 s on 16 vCPUs (AMD EPYC).", "r²SCAN+rVV10 relaxation of a slab in our DFT code, 10 runs (40 to 88 atoms): 169 to 3,894 s each on 16 vCPUs (AMD EPYC, Intel Xeon).", "r²SCAN+rVV10 single point of a slab in our DFT code, 3 runs (88 atoms): 354 to 608 s each on 60 vCPUs (Intel Xeon).", "r²SCAN+rVV10 single point of a slab in our DFT code, 3 runs (40 to 48 atoms): 32 to 118 s each on 16 vCPUs (AMD EPYC).", "r²SCAN+rVV10 relaxation of a slab in our DFT code (40 atoms): 188 s on 16 vCPUs (AMD EPYC).", "r²SCAN+rVV10 single point of a slab in our DFT code (40 atoms): 142 s on 16 vCPUs (AMD EPYC)."]}